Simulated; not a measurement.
{"film": "amorphous InGaZnO₄", "defect": "none", "method": "Plane-wave PAW DFT in VASP 6.6.1, with the potentials In_d, Ga_d_GW, Zn, O and H, at 450 eV, in a periodic amorphous cell of about 72 metal atoms, made self-consistent at the one k-point (¼, ¼, ¼). Each run begins with a rough one in PBEsol, which in a charged cell gives a BRMIX warning, as it starts from neutral atoms. Every run is a single point at a structure that r²SCAN relaxed in our DFT code, in a cell that a learned potential had quenched. The O K edge is the absorption of X-rays by one O's 1s electron, in the dipole approximation, as the mean of three polarisations. The cell is made self-consistent, without spin, with a whole 1s electron or half of one taken from that O and from the cell, in the meta-GGA r²SCAN or LAK. With that density held, the empty levels are found at four special k-points. A line's energy is its level, plus the cost in total energy of the whole hole in the same functional, plus one constant for each method, which puts crystalline ZnO's highest peak at 537.6 eV, the median of seven published spectra, which span 1.1 eV. Lines are Gaussians, 1 eV wide at half height, and there are no vibrations or excitations of a second electron. Everything is for 528 to 548 eV. The edge is where the cross-section first reaches 0.25 Mb, the mean energy is weighted by it, and a peak is a maximum that stands out by 3% of the highest. An initial-state shift is the depth of r²SCAN's 1s level with no hole, less the mean in the perfect cell. The O were drawn at random. In, Ga and Zn count as bonded to O within 2.65, 2.35 and 2.5 Å, and to H within 2.45, 2.2 and 2.25, and H to O within 1.3.", "film's_making": "The film is modelled by 8 cubic, periodic and stoichiometric cells of 168 atoms, with no surface and no hydrogen of their own. A learned potential cooled each from a melt, at 10 K/ps from 1,900 to 700 K, at no pressure. r²SCAN relaxed the cells to zero pressure, though a cube keeps a shear stress of about 1 GPa, and aged them: it put a vacancy (neutral, and +2) or a proton at each O, or a hydride beside each metal atom, relaxed, undid that and relaxed again, and kept any form that was over 0.04 eV lower with no O–O or metal–metal bond. A wider search can still find lower ones. A sputtered or ALD film isn't made so, and its structure may differ.", "known_errors": "At three sites in r²SCAN with a whole hole, a 3×3×3 mesh in place of the four k-points changed the cross-section by 1% on average, and moved the edge and peaks by at most 0.1 eV, though a faint peak can come or go. No larger cell was tried, and no second code has repeated a spectrum.", "lab_check": "Six measured peaks of crystalline β-Ga₂O₃, In₂O₃ and Mg(OH)₂ were compared with our nearest ones. On the scale that we had fixed beforehand, from the highest peaks of ZnO and MgO, r²SCAN's with a whole hole were 1.0 eV off on average, or 30% of the peaks' spacing, which misses our bar of 15%. That matched different peaks of MgO, so after seeing the spectra we set the scale here on ZnO alone. On it the miss is 0.5 eV (15%) with a whole hole in either functional, which is no fresh test. Half a hole does as well on the oxides, but gives no separate first peak in the hydroxide. The heights weren't checked, and we found no measured spectrum of a film like these or of a defect.", "series": "O K edges: perfect cells of amorphous InGaZnO₄", "cell": {"name": "cell 5", "atoms": "In24 Ga24 Zn24 O96", "side_Å": 12.84, "film's_density_g/cm³": 5.84}, "atoms": [{"O": "atom 108", "neighbours_(and_how_many_O_each_metal_has)": "Ga at 1.83 Å (4 O), Zn at 2.02 Å (5 O), In at 2.06 Å (5 O)", "initial-state_shift_in_r²SCAN_eV": -0.43, "cross-section_in_Mb_at_every_0.5_eV_from_528_eV": {"r²SCAN, whole hole": "0.00 0.00 0.00 0.00 0.01 0.03 0.11 0.22 0.35 0.49 0.67 0.76 0.67 0.66 0.77 0.81 0.75 0.75 0.81 0.86 0.92 0.89 0.77 0.68 0.60 0.50 0.47 0.47 0.47 0.44 0.36 0.29 0.28 0.28 0.30 0.29 0.27 0.26 0.28 0.32 0.35"}, "peaks_in_eV_(and_Mb)": {"r²SCAN, whole hole": "533.4 (0.76), 535.4 (0.82), 538.1 (0.92)", "r²SCAN, half a hole": "533.1 (0.67), 538.4 (1.05)", "LAK, whole hole": "533.3 (0.72), 535.3 (0.81), 538.0 (0.92)"}, "edge_eV": {"r²SCAN, whole hole": 531.61, "r²SCAN, half a hole": 531.51, "LAK, whole hole": 531.53}, "mean_energy_eV": {"r²SCAN, whole hole": 538.41, "r²SCAN, half a hole": 538.73, "LAK, whole hole": 538.36}}, {"O": "atom 92", "neighbours_(and_how_many_O_each_metal_has)": "Ga at 1.83 Å (4 O), In at 2.11 Å (6 O), In at 2.18 Å (6 O), In at 2.27 Å (6 O)", "initial-state_shift_in_r²SCAN_eV": 0.2, "cross-section_in_Mb_at_every_0.5_eV_from_528_eV": {"r²SCAN, whole hole": "0.00 0.00 0.00 0.00 0.00 0.00 0.01 0.03 0.10 0.24 0.49 0.82 0.97 0.79 0.64 0.62 0.67 0.76 0.80 0.91 1.00 1.00 0.97 0.92 0.83 0.74 0.66 0.61 0.51 0.41 0.37 0.34 0.29 0.24 0.23 0.24 0.25 0.25 0.23 0.23 0.26"}, "peaks_in_eV_(and_Mb)": {"r²SCAN, whole hole": "533.9 (0.98), 538.1 (1.01)", "r²SCAN, half a hole": "533.9 (0.86), 538.9 (1.19)", "LAK, whole hole": "533.9 (0.93), 538.0 (0.95)"}, "edge_eV": {"r²SCAN, whole hole": 532.52, "r²SCAN, half a hole": 532.42, "LAK, whole hole": 532.5}, "mean_energy_eV": {"r²SCAN, whole hole": 538.67, "r²SCAN, half a hole": 539.06, "LAK, whole hole": 538.68}}, {"O": "atom 118", "neighbours_(and_how_many_O_each_metal_has)": "Ga at 1.85 Å (4 O), Ga at 1.89 Å (4 O), Zn at 1.93 Å (4 O)", "initial-state_shift_in_r²SCAN_eV": 0.51, "cross-section_in_Mb_at_every_0.5_eV_from_528_eV": {"r²SCAN, whole hole": "0.00 0.00 0.00 0.00 0.00 0.00 0.00 0.02 0.07 0.19 0.37 0.59 0.87 1.06 1.20 1.29 1.20 1.03 0.90 0.82 0.78 0.72 0.65 0.59 0.55 0.51 0.48 0.46 0.41 0.34 0.30 0.27 0.27 0.28 0.29 0.28 0.27 0.29 0.28 0.26 0.26"}, "peaks_in_eV_(and_Mb)": {"r²SCAN, whole hole": "535.5 (1.29)", "r²SCAN, half a hole": "535.9 (1.38)", "LAK, whole hole": "535.4 (1.25)"}, "edge_eV": {"r²SCAN, whole hole": 532.69, "r²SCAN, half a hole": 532.78, "LAK, whole hole": 532.63}, "mean_energy_eV": {"r²SCAN, whole hole": 538.38, "r²SCAN, half a hole": 538.81, "LAK, whole hole": 538.29}}, {"O": "atom 162", "neighbours_(and_how_many_O_each_metal_has)": "Ga at 1.81 Å (4 O), Ga at 1.85 Å (4 O), Zn at 2.08 Å (4 O)", "initial-state_shift_in_r²SCAN_eV": 0.6, "cross-section_in_Mb_at_every_0.5_eV_from_528_eV": {"r²SCAN, whole hole": "0.00 0.00 0.00 0.00 0.00 0.00 0.00 0.02 0.07 0.18 0.35 0.54 0.75 0.97 1.11 1.32 1.27 1.02 0.94 0.92 0.89 0.75 0.66 0.65 0.59 0.47 0.40 0.41 0.38 0.33 0.29 0.28 0.25 0.23 0.26 0.31 0.33 0.32 0.33 0.33 0.36"}, "peaks_in_eV_(and_Mb)": {"r²SCAN, whole hole": "535.7 (1.36)", "r²SCAN, half a hole": "537.4 (1.23)", "LAK, whole hole": "535.6 (1.34)"}, "edge_eV": {"r²SCAN, whole hole": 532.73, "r²SCAN, half a hole": 532.77, "LAK, whole hole": 532.67}, "mean_energy_eV": {"r²SCAN, whole hole": 538.51, "r²SCAN, half a hole": 538.89, "LAK, whole hole": 538.46}}, {"O": "atom 79", "neighbours_(and_how_many_O_each_metal_has)": "Ga at 1.82 Å (4 O), Zn at 2.04 Å (5 O), In at 2.10 Å (5 O)", "initial-state_shift_in_r²SCAN_eV": -0.18, "cross-section_in_Mb_at_every_0.5_eV_from_528_eV": {"r²SCAN, whole hole": "0.00 0.00 0.00 0.00 0.00 0.01 0.05 0.14 0.31 0.57 0.82 0.94 0.84 0.76 0.83 0.92 0.84 0.67 0.63 0.72 0.84 0.89 0.82 0.65 0.48 0.37 0.34 0.33 0.31 0.31 0.32 0.33 0.33 0.35 0.36 0.39 0.41 0.43 0.38 0.31 0.31"}, "peaks_in_eV_(and_Mb)": {"r²SCAN, whole hole": "533.5 (0.94), 535.5 (0.93), 538.4 (0.89), 546.4 (0.43)", "r²SCAN, half a hole": "533.5 (0.79), 535.5 (1.09), 538.6 (1.13), 546.0 (0.49)", "LAK, whole hole": "533.4 (0.91), 535.4 (0.90), 538.4 (0.87), 546.3 (0.42)"}, "edge_eV": {"r²SCAN, whole hole": 531.85, "r²SCAN, half a hole": 531.79, "LAK, whole hole": 531.76}, "mean_energy_eV": {"r²SCAN, whole hole": 538.43, "r²SCAN, half a hole": 538.7, "LAK, whole hole": 538.37}}, {"O": "atom 100", "neighbours_(and_how_many_O_each_metal_has)": "Ga at 1.93 Å (6 O), Zn at 1.94 Å (5 O), In at 2.07 Å (5 O)", "initial-state_shift_in_r²SCAN_eV": -0.61, "cross-section_in_Mb_at_every_0.5_eV_from_528_eV": {"r²SCAN, whole hole": "0.00 0.00 0.00 0.00 0.01 0.04 0.13 0.24 0.33 0.44 0.59 0.77 1.00 1.16 0.96 0.70 0.57 0.53 0.53 0.56 0.61 0.66 0.66 0.65 0.67 0.71 0.68 0.64 0.55 0.44 0.40 0.40 0.37 0.34 0.35 0.36 0.38 0.39 0.37 0.36 0.34"}, "peaks_in_eV_(and_Mb)": {"r²SCAN, whole hole": "534.5 (1.16), 540.5 (0.71), 546.3 (0.39)", "r²SCAN, half a hole": "534.6 (1.15), 541.1 (0.85)", "LAK, whole hole": "534.4 (1.08), 540.6 (0.68), 546.3 (0.38)"}, "edge_eV": {"r²SCAN, whole hole": 531.54, "r²SCAN, half a hole": 531.48, "LAK, whole hole": 531.53}, "mean_energy_eV": {"r²SCAN, whole hole": 538.71, "r²SCAN, half a hole": 538.93, "LAK, whole hole": 538.66}}, {"O": "atom 107", "neighbours_(and_how_many_O_each_metal_has)": "Ga at 1.87 Å (4 O), Zn at 1.94 Å (5 O), Zn at 2.07 Å (4 O)", "initial-state_shift_in_r²SCAN_eV": -0.57, "cross-section_in_Mb_at_every_0.5_eV_from_528_eV": {"r²SCAN, whole hole": "0.00 0.00 0.00 0.00 0.01 0.03 0.08 0.16 0.30 0.52 0.80 1.05 1.23 1.21 1.02 0.77 0.58 0.57 0.58 0.53 0.54 0.54 0.50 0.46 0.45 0.49 0.52 0.50 0.47 0.47 0.45 0.43 0.46 0.50 0.55 0.53 0.45 0.39 0.39 0.37 0.34"}, "peaks_in_eV_(and_Mb)": {"r²SCAN, whole hole": "534.2 (1.26), 541.1 (0.52), 545.1 (0.55)", "r²SCAN, half a hole": "534.6 (1.37), 540.8 (0.63), 544.8 (0.66)", "LAK, whole hole": "534.1 (1.25), 541.0 (0.50), 545.1 (0.58)"}, "edge_eV": {"r²SCAN, whole hole": 531.84, "r²SCAN, half a hole": 531.85, "LAK, whole hole": 531.79}, "mean_energy_eV": {"r²SCAN, whole hole": 538.68, "r²SCAN, half a hole": 538.92, "LAK, whole hole": 538.63}}, {"O": "atom 155", "neighbours_(and_how_many_O_each_metal_has)": "Ga at 1.89 Å (4 O), Ga at 1.90 Å (4 O), In at 2.28 Å (6 O)", "initial-state_shift_in_r²SCAN_eV": 0.25, "cross-section_in_Mb_at_every_0.5_eV_from_528_eV": {"r²SCAN, whole hole": "0.00 0.00 0.00 0.00 0.00 0.00 0.01 0.04 0.13 0.29 0.51 0.76 1.04 1.19 1.11 0.83 0.66 0.74 0.89 0.95 1.04 1.06 0.88 0.68 0.53 0.42 0.37 0.36 0.33 0.29 0.25 0.25 0.28 0.30 0.33 0.34 0.35 0.32 0.31 0.31 0.33"}, "peaks_in_eV_(and_Mb)": {"r²SCAN, whole hole": "534.6 (1.19), 538.3 (1.08), 545.8 (0.35)", "r²SCAN, half a hole": "534.8 (1.15), 538.7 (1.40), 545.5 (0.41)", "LAK, whole hole": "534.6 (1.18), 538.2 (1.02), 545.8 (0.35)"}, "edge_eV": {"r²SCAN, whole hole": 532.4, "r²SCAN, half a hole": 532.35, "LAK, whole hole": 532.36}, "mean_energy_eV": {"r²SCAN, whole hole": 538.41, "r²SCAN, half a hole": 538.75, "LAK, whole hole": 538.41}}], "mean_spectrum_of_those_atoms": {"cross-section_in_Mb_at_every_0.5_eV_from_528_eV": {"r²SCAN, whole hole": "0.00 0.00 0.00 0.00 0.00 0.01 0.05 0.11 0.21 0.37 0.57 0.78 0.92 0.97 0.95 0.91 0.82 0.76 0.76 0.78 0.83 0.81 0.74 0.66 0.59 0.53 0.49 0.47 0.43 0.38 0.34 0.32 0.32 0.32 0.33 0.34 0.34 0.33 0.32 0.31 0.32", "r²SCAN, half a hole": "0.00 0.00 0.00 0.00 0.01 0.03 0.07 0.14 0.23 0.36 0.51 0.66 0.81 0.92 0.97 0.96 0.91 0.90 0.89 0.92 0.96 1.01 0.99 0.90 0.78 0.70 0.69 0.64 0.56 0.49 0.44 0.41 0.39 0.39 0.40 0.39 0.39 0.38 0.36 0.36 0.36", "LAK, whole hole": "0.00 0.00 0.00 0.00 0.00 0.02 0.06 0.12 0.22 0.39 0.59 0.78 0.91 0.96 0.94 0.89 0.78 0.72 0.73 0.75 0.79 0.78 0.71 0.63 0.56 0.50 0.47 0.46 0.42 0.37 0.33 0.32 0.31 0.32 0.33 0.34 0.33 0.32 0.31 0.30 0.31"}, "peaks_in_eV_(and_Mb)": {"r²SCAN, whole hole": "534.5 (0.97), 538.1 (0.83)", "r²SCAN, half a hole": "535.1 (0.98), 538.6 (1.01)", "LAK, whole hole": "534.5 (0.96), 538.1 (0.80)"}, "edge_eV": {"r²SCAN, whole hole": 532.15, "r²SCAN, half a hole": 532.07, "LAK, whole hole": 532.1}, "mean_energy_eV": {"r²SCAN, whole hole": 538.53, "r²SCAN, half a hole": 538.85, "LAK, whole hole": 538.48}}, "run_times": ["r²SCAN ground state, with core levels and field gradients, in VASP (168 atoms): 502 s on 16 vCPUs (AMD EPYC).", "r²SCAN single point with a core hole, and its absorption at that density, in VASP, 8 runs (168 atoms): 1,747 to 5,992 s each on 16 vCPUs (AMD EPYC, Intel Xeon).", "r²SCAN single point with half a core hole, and its absorption at that density, in VASP, 8 runs (168 atoms): 1,541 to 3,434 s each on 16 vCPUs (AMD EPYC, Intel Xeon).", "LAK single point with a core hole, and its absorption at that density, in VASP, 8 runs (168 atoms): 1,587 to 3,033 s each on 16 vCPUs (AMD EPYC, Intel Xeon).", "LAK ground state, with core levels and field gradients, in VASP (168 atoms): 606 s on 16 vCPUs (AMD EPYC)."]}